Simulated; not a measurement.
{"formula": "La8PtAu2", "space_group": "C2/m", "property": "electric field gradients and quadrupole couplings", "method": {"name": "r²SCAN", "program": "dft", "known_error": "These runs use's own PAW data, which differ from the ground state's."}, "notes": ["The gradients are for atoms at rest. Vzz is the tensor's principal value of largest size. A coupling is the size of eQVzz/h, for the isotope's tabulated quadrupole moment Q (Stone, IAEA, INDC(NDS)-0833, 2021). A site's number counts its element's sites in the structure's order.", "Spin–orbit coupling is left out, which can move the gradients at and beside Pt and Au. In our tests it moved some heavy elements' by next to nothing, and Bi's in Bi₂Se₃ by over half.", "We haven't compared a gradient at Pt with measurement, so the known error doesn't cover it."], "caution": "Some of these results are doubtful; see the notes after them.", "structure": {"cell": {"a": 19.336, "b": 5.26, "c": 7.059, "beta": 108.97}, "sites": [["La", "4i", 0.0899, 0, 0.4623], ["La", "4i", 0.1696, 0, 0.0126], ["La", "4i", 0.2966, 0, 0.6525], ["La", "4i", 0.4777, 0, 0.2022], ["Pt", "2a", 0, 0, 0], ["Au", "4i", 0.3296, 0, 0.2562]], "relaxed_in": "r²SCAN", "starting_structure": "a calculated one from the Alexandria database"}, "values": {"sites": {"La1": {"Vzz_1e21_V_per_m2": -7.01, "asymmetry": 0.89, "isotope": "139La", "quadrupole_coupling_size_MHz": 34.9, "highest_NQR_line_MHz": 6.85}, "La2": {"Vzz_1e21_V_per_m2": -11.7, "asymmetry": 0.13, "isotope": "139La", "quadrupole_coupling_size_MHz": 58.3, "highest_NQR_line_MHz": 12.5}, "La3": {"Vzz_1e21_V_per_m2": 10.9, "asymmetry": 0.83, "isotope": "139La", "quadrupole_coupling_size_MHz": 54.3, "highest_NQR_line_MHz": 10.8}, "La4": {"Vzz_1e21_V_per_m2": 4.9, "asymmetry": 0.84, "isotope": "139La", "quadrupole_coupling_size_MHz": 24.4, "highest_NQR_line_MHz": 4.84}, "Pt": {"Vzz_1e21_V_per_m2": -9.54, "asymmetry": 0.75}, "Au": {"Vzz_1e21_V_per_m2": 23.3, "asymmetry": 0.37, "Vzz_axis": "towards a neighbouring La", "isotope": "197Au", "quadrupole_coupling_size_MHz": 308, "highest_NQR_line_MHz": 157}}}, "ground_state": {"method": "r²SCAN", "program": "dft", "energy_above_hull_meV_per_atom": null, "magnetic_order": "none"}, "notes_on_the_results": {"notes": ["By Löwdin's projections in the DFT code, Au's d orbitals hold 9.50 electrons, and dxy + dx²−y² − (dxz + dyz)/2 − dz² is +0.01, with z along the axis of Vzz. These counts move charge from anions to cations, so they compare only between sites with like neighbours, and to about 0.03 electron. A positive imbalance makes Vzz more positive, but uneven p orbitals, which aren't counted, often outweigh it.", "The gradient at Pt is what is left of large parts that cancel.", "The gradient at Au is less sure than the known error says. Those of linear gold(I) were 11 to 38% too small, and those of square-planar gold(III) up to 1.9 mm/s off, most of all where the measured one is near zero.", "At La1, La2, La3, La4 and Pt, a coarser mesh of k-points may change the gradient by up to a quarter, or by 0.04 × 10²¹ V/m² where it is small.", "Where the asymmetry is near 1, Vzz's sign and axis say little.", "The remaining notes are on the crystal's structure and ground state.", "We don't give the energy above the hull, which is in doubt."]}, "run_times": {"this_property": ["r²SCAN single point with electric field gradients (11 atoms, 576 k-points): 2.6 min on 4 vCPUs (Intel Xeon).", "r²SCAN single point with electric field gradients on a coarser k-mesh as a check (11 atoms, 288 k-points): 62 s on 4 vCPUs (Intel Xeon).", "r²SCAN single point (11 atoms, 288 k-points): 25 s on 16 vCPUs (AMD EPYC).", "Together these used 21 vCPU-minutes."]}}